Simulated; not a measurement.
{"formula": "Cs2Mo3O9(TeO3)", "space_group": "P6_3", "property": "band gap under pressure", "method": {"name": "r²SCAN, from cells of slightly less and more volume with the shape and atoms relaxed, at 0 K", "program": "dft", "known_error": "In our tests of r²SCAN on nine mostly stiff crystals without moments, the gap's dE/d ln V was on average 1.0 eV from the measured one and its dE/dP 7 meV per GPa, though a soft crystal's error per GPa can be many times that."}, "notes": ["The slopes leave out spin–orbit coupling, which can change them.", "The remaining notes are on the crystal's structure and ground state.", "In a wide-gap oxide of Ti, V, Nb, Ta, Mo or W, the gap in r²SCAN is typically 0 to 15% below the measured edge of absorption, by our tests."], "values": {"gap_slope_with_pressure_meV_per_GPa": -37.6, "gap_slope_with_log_volume_eV": 1.61, "least_direct_gap_slope_with_log_volume_eV": 1.48, "hydrostatic_bulk_modulus_GPa": 42.7}, "structure": {"cell": {"a": 7.426, "c": 12.295}, "sites": [["Cs", "2b", "1/3", "2/3", 0], ["Cs", "2b", "1/3", "2/3", 0.3637], ["Mo", "6c", 0.1349, 0.3388, 0.6636], ["Te", "2a", 0, 0, 0.4276], ["O", "6c", 0.0894, 0.5452, 0.6251], ["O", "6c", 0.1159, 0.8579, 0.4999], ["O", "6c", 0.1236, 0.8737, 0.1749], ["O", "6c", 0.1853, 0.796, 0.7991]], "relaxed_in": "r²SCAN", "starting_structure": "a measured one from the Crystallography Open Database"}, "ground_state": {"method": "r²SCAN", "program": "dft", "energy_above_hull_meV_per_atom": 0, "band_gap_eV": 3.0, "band_gap_with_spin_orbit_eV": 2.94, "magnetic_order": "none"}, "notes_on_the_results": {"notes": ["With 2% less and more volume (steps of 0.02 in ln V), and the shape and atoms relaxed, the pressure changes by +0.92 and −0.79 GPa, which is a bulk modulus of 42.7 GPa. Each 1% of volume changes a by 0.14% and c by 0.72%.", "The r²SCAN gap changes by −32 meV when squeezed and by +32 meV when stretched, so dE/d ln V is 1.61 eV and dE/dP is −37.6 meV per GPa.", "The least direct gap changes by −29 meV when squeezed and by +30 meV when stretched, so its dE/d ln V is 1.48 eV and its dE/dP is −34.7 meV per GPa."]}, "run_times": {"this_property": ["r²SCAN relaxation in a fixed cell, 5 runs (36 atoms, 75 k-points): from 19 s (3 steps) to 45 s (4 steps) on 16 vCPUs, summing to 3.0 min.", "r²SCAN single point with band energies, 3 runs (36 atoms, 18 k-points, bands at 32 k-points): 24 to 29 s each on 16 vCPUs, summing to 80 s.", "Together these used 70 vCPU-minutes."]}}